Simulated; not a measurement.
{"formula": "CeTmS3", "space_group": "Pnma", "property": "a calculation that gave no result", "of": {"calculation": "relaxation and ground state"}, "method": {"name": "r²SCAN", "program": "dft"}, "structure": {"cell": {"a": 16.459, "b": 3.97, "c": 21.091}, "sites": [["Ce", "4c", 0.1627, 0.25, 0.2445], ["Ce", "4c", 0.1938, 0.25, 0.9206], ["Ce", "4c", 0.3292, 0.25, 0.0867], ["Tm", "4c", 0.0669, 0.25, 0.4207], ["Tm", "4c", 0.0947, 0.25, 0.7512], ["Tm", "4c", 0.4438, 0.25, 0.5697], ["S", "4c", 0.0448, 0.25, 0.5534], ["S", "4c", 0.1585, 0.25, 0.0653], ["S", "4c", 0.2105, 0.25, 0.4838], ["S", "4c", 0.2283, 0.25, 0.6782], ["S", "4c", 0.3192, 0.25, 0.3169], ["S", "4c", 0.3535, 0.25, 0.8508], ["S", "4c", 0.4388, 0.25, 0.4414], ["S", "4c", 0.4454, 0.25, 0.6951], ["S", "4c", 0.4617, 0.25, 0.1828]], "relaxed_in": null, "starting_structure": "a measured one from the Crystallography Open Database"}, "notes_on_the_results": {"notes": ["It was stopped before it finished."]}, "run_times": {"relaxation_and_ground_state": ["The learned potential PET-OMat, first guess at the structure, which DFT may not use (60 atoms): 6 s on 4 vCPUs (AMD EPYC).", "r²SCAN single point, 13 runs (spin-polarised): from 3.9 min (60 atoms, 8 k-points) to 84 min (120 atoms, 16 k-points, light settings) on 16 vCPUs, summing to 5.7 h.", "r²SCAN single point, 8 runs (spin-polarised, light settings): from 19 min (60 atoms, 32 k-points) to 2.8 h (120 atoms, 16 k-points) on 32 vCPUs, summing to 11 h.", "r²SCAN relaxation, 2 runs (60 atoms, spin-polarised): 69 min (32 k-points, 9 steps) and 71 min (84 k-points, 5 steps) on 16 vCPUs (Intel Xeon).", "r²SCAN single point, with its SCF unconverged, 44 runs (spin-polarised, light settings): from 11 min to 63 min (both of those: 60 atoms, 32 k-points) on 16 vCPUs (Intel Xeon), summing to 28 h.", "r²SCAN single point (60 atoms, 32 k-points, light settings): 31 s on 16 vCPUs (Intel Xeon).", "Together these used 928 vCPU-hours."]}}